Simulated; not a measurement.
{"formula": "RbLiPbO2", "space_group": "C2/m", "property": "spin–orbit splittings at the band edges", "method": {"name": "r²SCAN with spin–orbit coupling", "program": "dft", "known_error": "In our tests on 11 semiconductors with no atom heavier than tellurium, r²SCAN's split-off energies were typically 5% under the measured ones (in Carrier and Wei, arXiv:cond-mat/0403409), while its gaps are usually too narrow, and its spin splittings have had only one test against measurement (Sakano et al., arXiv:1205.3005)."}, "notes": ["The bands, and so the gap, were made self-consistent with spin–orbit coupling, with no atom moved.", "The crystal has an inversion, which with time reversal keeps every level twofold, so no band's spins are split.", "Coordinates of k are in the reciprocal axes of the conventional cell.", "The remaining notes are on the crystal's structure and ground state.", "The gap in r²SCAN+rVV10 is typically 20 to 30% too narrow, by our tests."], "structure": {"cell": {"a": 14.481, "b": 3.511, "c": 7.549, "beta": 95.33}, "sites": [["Rb", "4i", 0.1705, 0, 0.3035], ["Li", "4i", 0.2068, 0, 0.9267], ["Pb", "4i", 0.4258, 0, 0.2458], ["O", "4i", 0.1594, 0, 0.6733], ["O", "4i", 0.3359, 0, 0.0045]], "relaxed_in": "r²SCAN+rVV10", "starting_structure": "a calculated one from the Alexandria database"}, "values": {"r²SCAN_gap_without_the_coupling_eV": 2.7, "r²SCAN_gap_with_the_coupling_eV": 2.68, "valence_top_at": "near k = (0.98, 0.27, −0.5)", "conduction_bottom_at": "Γ", "valence_spin_splitting_meV": 0, "valence_spin_splitting_coefficient_α_eV_Å": 0, "conduction_spin_splitting_meV": 0, "conduction_spin_splitting_coefficient_α_eV_Å": 0}, "ground_state": {"method": "r²SCAN+rVV10", "program": "dft", "energy_above_hull_meV_per_atom": 26, "magnetic_order": "none"}, "notes_on_the_results": {"notes": ["Without the coupling, neither edge is a threefold level that lies clear of the other bands, so no split-off energy is given."]}, "run_times": {"this_property": ["r²SCAN single point, 2 runs (10 atoms): 7 s (60 k-points) and 16 s (240 k-points) on 4 vCPUs (Intel Xeon).", "r²SCAN single point with band energies (10 atoms, 60 k-points, bands at 105 k-points): 9 s on 16 vCPUs (Intel Xeon).", "r²SCAN single point with band energies, 2 runs (10 atoms, 60 k-points): 6 s (bands at 11 k-points) and 7 s (bands at 38 k-points) on 4 vCPUs (AMD EPYC).", "r²SCAN+SOC single point with band energies (10 atoms, 60 k-points, with a search for the band edges over many further k-points): 24 s on 16 vCPUs (Intel Xeon).", "Together these used 11 vCPU-minutes."]}}